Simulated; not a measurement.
{"formula": "Sr6GaN5", "space_group": "P6_3/mcm", "property": "vacancy", "of": {"defect": "N vacancy", "site": ["N", "6g", 0.7161, 0, 0.25], "charge": 0}, "method": {"name": "r²SCAN supercell, relaxed in a fixed cell", "program": "dft", "known_error": "In 25 pure metals the vacancy's energy was 0.3 eV from the measured one on average and up to 1.1 eV off, and five vacancies other than O's in compounds with a gap were 0.2 to 1.1 eV too low; no alloy or metallic compound was checked, and of magnetic compounds only two oxides, whose O vacancies were 0.3 and 0.9 eV too high."}, "notes": ["It is in a supercell of 72 atoms that repeats every 11.6 Å.", "In the compound the chemical potential of N is at most its element's, and wherever it is lower, the vacancy costs less by as much.", "This functional tends to spread electrons that may really be localised, with a distortion and a deep level, and no starting structure was made to localise a single one.", "Only the neutral defect was calculated, though in a crystal with a gap a charged one may cost less.", "An element's sites are numbered in the order in which the structure lists them."], "values": {"formation_energy_with_its_atom_put_in_its_element_eV": 1.28, "the_same_with_no_atom_moved_eV": 1.66, "element_as": "N₂ molecules", "change_of_net_moment_muB": null}, "structure": {"cell": {"a": 6.671, "c": 12.989}, "sites": [["Sr", "12k", 0.4077, 0, 0.1241], ["Ga", "2a", 0, 0, 0.25], ["N", "4d", "1/3", "2/3", 0], ["N", "6g", 0.7161, 0, 0.25]], "relaxed_in": "r²SCAN", "starting_structure": "a measured one from the Crystallography Open Database"}, "ground_state": {"method": "r²SCAN", "program": "dft", "energy_above_hull_meV_per_atom": 0, "magnetic_order": "none"}, "notes_on_the_results": {"notes": ["Of the sites that DFT relaxed, the cheapest is N2.", "Relaxing moves the nearest atom, Ga, by 0.04 Å inwards.", "It has no moment in this cell, where both spins share an odd number of electrons equally, though a lone vacancy would have at least one unpaired. A state with 0.7 μB lies 0.02 eV lower in this cell. It was set aside, since it lies higher once each has its estimated correction for band filling. That estimate is rough for such a vacancy, so its moment is unsure. The crystal's gap in r²SCAN is 0.53 eV, and the vacancy leaves 1.0 electrons in the conduction band or near it. Electrons or holes crowd the band of so small a cell, and an estimate of that, 0.47 eV, has been taken off the energy. Even so, the vacancy's energy can lie 0.5 eV from a lone one's.", "A learned potential (PET-OMat) gave DFT its first guesses, and found no other low minimum by pushing the atoms around this vacancy. Also relaxed: N1, 0.15 eV higher (its largest move is Sr's 0.16 Å and its highest filled level lies about 1.1 eV above the valence band).", "The remaining notes are on the crystal's structure and ground state.", "At its size, the gap in r²SCAN is typically 20 to 40% too narrow, by our tests, and can be under half the real one."]}, "run_times": {"this_property": ["The learned potential PET-OMat, relaxations of a supercell with a vacancy (71 atoms, 2 defect positions): 42 s on 16 vCPUs (AMD EPYC).", "r²SCAN relaxation in a fixed cell, 4 runs (2×2×2 k-mesh, 4 steps): from 23 s (71 atoms) to 58 s (71 atoms, spin-polarised) on 16 vCPUs (AMD EPYC), summing to 2.3 min.", "r²SCAN single point, 7 runs (71 atoms): from 16 s (2×2×2 k-mesh) to 76 s (48 k-points) on 16 vCPUs, summing to 4.9 min.", "r²SCAN single point, 2 runs (24 atoms): 15 s (24 k-points) and 29 s (144 k-points) on 4 vCPUs (AMD EPYC).", "Together these used 2.2 vCPU-hours.", "Its runs, timed or not, include those on the perfect crystal, but not any shared ones behind its element's energy."]}}